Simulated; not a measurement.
{"formula": "YMgNi4", "space_group": "F-43m", "property": "magnetocrystalline anisotropy and orbital moments", "method": {"name": "r²SCAN with spin–orbit coupling, by second variation with a local stand-in for r²SCAN's exchange–correlation kernel in the spins' response", "program": "dft", "known_error": "We haven't tested its orbital moments against measurements."}, "notes": ["Orbital moments are means over a site's atoms, within atomic spheres, in second variation, and positive where parallel to the atom's spin.", "The finest k-mesh has 432 points, with 58 empty bands and a smearing of 0.1 eV."], "caution": "The crystal's structure or ground state is in some doubt; see the notes after the results.", "structure": {"cell": {"a": 6.943}, "sites": [["Y", "4a", 0, 0, 0], ["Mg", "4c", 0.25, 0.25, 0.25], ["Ni", "16e", 0.6236, 0.6236, 0.6236]], "relaxed_in": "r²SCAN", "starting_structure": "a calculated one from the Materials Project"}, "values": {"anisotropy_constant_MJ_per_m3": null, "spin_magnetisation_T": 0.07, "orbital_moments_μB": {"spins along a": {"Ni": 0.012}}}, "ground_state": {"method": "r²SCAN", "program": "dft", "energy_above_hull_meV_per_atom": 0, "magnetic_order": "ferromagnetic", "kind_of_order_is_decided_in_this_method": false}, "notes_on_the_results": {"notes": ["Spin–orbit coupling is added to the collinear state by second variation. In r²SCAN the spin moments within atomic spheres are Y −0.04, Ni 0.18 μB.", "The crystal and its order are cubic, so to second order in the coupling no direction is favoured. The fourth-order constant that is left isn't calculated. In a metal it is usually some hundredths of a MJ/m³, but can be much more where an atom has a large orbital moment.", "The remaining notes are on the crystal's structure and ground state.", "The magnetic order is undecided, since the lowest states are too close to rank with confidence. DFT often gives a metal weak moments that the real one lacks, so this one's may not be real."]}, "run_times": {"this_property": ["r²SCAN single point with force-theorem magnetic anisotropy (6 atoms, 432 k-points, spin-polarised): 22 s on 4 vCPUs (AMD EPYC)."]}}